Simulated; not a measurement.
{"material": "amorphous Zr₇₆Al₁₈Si₆ oxide", "family": "amorphous high-κ oxides", "design": {"base": "Zr", "second": "Si", "second_percent": 6, "third": "Al", "third_percent": 18, "fourth": null, "fourth_percent": 0, "nitrogen": 0}, "nominal_atomic_percent": {"Al": 6.19, "O": 65.64, "Si": 2.06, "Zr": 26.12}, "method": "One cell of this glass, which learned potentials quenched from the melt and DFT then relaxed. One cell's values scatter about the glass's. Springs kept the hot anions from pairing. So fast a quench leaves more disorder than a real glass has, and the composition may really crystallise or unmix. VASP then calculated the cells in r²SCAN+rVV10 at one k-point, without spin. A cell counts as relaxed if no force is over 0.15 eV/Å. A learned potential proposes how the ions follow a strain or a field, and directions in which it slides are pinned. That can leave one cell's modulus a fifth too high. The moduli are Voigt's averages, an upper bound. Neighbours are counted within 1.32 times the cation's usual distance to its three nearest anions, and their means are over the cations. The mean bond length averages each kind of bond's median. The formation energy is from the elements' crystals and molecules, whose runs had their own cutoff and k-meshes, with no correction. The electrons' responses are plain r²SCAN's. The spectrum is of independent electrons on a finer mesh, with the empty bands raised by HSE06's shift. Tauc's line is fitted where α is 30,000 to 200,000 per cm, and no gap is given where it ends well below the cells' lowest transitions. The index is at 633 nm, from ε∞ in a finite field, with that spectrum's dispersion.", "check_against_measurements": {"summary": "Against measurements on dense films and bulk glasses of oxides and oxynitrides, this method's mean error, and its root-mean-square error in a change, were: density 1% low and 5% (45 cases); Young's modulus 18% low and 21% (29 cases); index 1% high and 3% (34 cases); dielectric constant κ 3% low and 37% (76 cases); Tauc gap 13% low and 23% (31 cases, and 1 with no value). Over amorphous materials of all sorts, they were 1% high and 2% for 50 bond lengths, and 1% high and 13% for 53 coordination numbers. No formation energy or thermal conductivity was compared.", "properties": {"density": {"bar": "met", "least_change_taken_as_resolved": "12%"}, "Young's modulus": {"bar": "missed, with an error in a change of 21% (23% among films), against a bar of 11% and 64% for predicting no change", "least_change_taken_as_resolved": "26%"}, "refractive index": {"bar": "missed, with an error in a change of 4.1% among films, against a bar of 3.5% and 19% for predicting no change", "least_change_taken_as_resolved": "7%"}, "dielectric constant κ": {"bar": "missed, with an error in a change of 37% (45% among films), against a bar of 15% and 90% for predicting no change", "least_change_taken_as_resolved": "57%"}, "Tauc gap": {"bar": "missed, with an error in a change of 23%, against a bar of 9% and 39% for predicting no change", "least_change_taken_as_resolved": "26%"}, "mean bond length": {"bar": "missed, with an error in a change of 2.7% among films, against a bar of 2% and 22% for predicting no change", "least_change_taken_as_resolved": "4%"}, "mean coordination number": {"bar": "missed, with an error in a change of 13% (15% among films), against a bar of 10% and 69% for predicting no change", "least_change_taken_as_resolved": "17%"}}}, "known_limit": "In the comparison with measurements, five of nine films with much La or Zr had a calculated κ of 1.6 to 1.8 times the measured one, though two of LaLuO₃ had a third too little. So a rise in κ that comes from adding either may not be real.", "atoms_in_the_cell": {"Al": 6, "O": 65, "Si": 2, "Zr": 26}, "density_g_per_cm3": 5.041, "mean_coordination": 6.0, "mean_bond_length_angstrom": 2.068, "formation_energy_ev_per_atom": -3.531, "static_dielectric_constant": 21.053, "refractive_index": 2.095, "tauc_gap_ev": 5.184, "electronic_dielectric_constant": 4.251, "hse06_gap_between_levels_at_gamma_ev": 4.986, "failures": ["It gave no elastic constants. They came out unstable, which this method's noise can cause."], "structure_from_the_learned_potential": {"cubic_cell_side_angstrom": 10.622, "positions_angstrom": {"Al": [[0.631, 7.376, 6.034], [2.176, 0.402, 1.649], [7.137, 7.79, 2.746], [4.348, 8.971, 6.453], [8.954, 8.682, 0.25], [4.554, 1.814, 2.931]], "O": [[8.127, 7.394, 1.376], [2.436, 2.706, 0.107], [7.718, 8.628, 4.176], [5.729, 9.634, 10.207], [2.904, 8.055, 10.049], [5.191, 3.453, 7.241], [1.932, 6.938, 4.935], [7.628, 4.133, 4.023], [5.688, 8.733, 2.412], [0.626, 1.27, 1.435], [9.331, 2.309, 3.106], [2.834, 1.791, 2.697], [6.65, 6.391, 3.681], [9.248, 1.924, 10.502], [4.036, 1.401, 6.297], [4.05, 4.871, 9.641], [3.806, 5.041, 4.093], [7.896, 7.631, 7.096], [4.059, 1.394, 9.182], [8.958, 5.306, 10.128], [3.835, 10.271, 1.275], [0.337, 6.77, 9.401], [0.707, 0.321, 5.33], [6.462, 5.4, 6.216], [9.806, 9.743, 9.492], [5.116, 2.987, 4.093], [6.763, 4.897, 9.068], [5.402, 6.297, 1.496], [5.375, 1.815, 1.342], [5.028, 0.242, 3.58], [0.136, 3.608, 9.021], [10.377, 6.239, 2.683], [6.445, 2.373, 9.37], [7.393, 0.689, 2.846], [5.914, 9.377, 5.726], [6.824, 1.674, 5.943], [9.605, 3.476, 5.449], [3.12, 9.649, 5.41], [4.847, 9.935, 7.907], [5.182, 7.529, 7.233], [7.358, 10.504, 8.108], [1.166, 3.959, 3.793], [8.933, 10.42, 5.658], [0.022, 3.94, 1.404], [8.052, 10.041, 0.866], [8.809, 2.178, 7.692], [0.614, 1.051, 8.082], [1.949, 2.877, 6.445], [0.062, 8.34, 7.41], [1.965, 5.488, 0.852], [1.787, 10.537, 10.41], [4.115, 4.027, 1.646], [1.925, 9.799, 2.933], [5.491, 7.027, 9.623], [0.045, 8.205, 0.863], [9.959, 10.028, 3.076], [3.517, 5.459, 6.523], [8.727, 4.628, 7.568], [0.15, 5.815, 6.704], [2.831, 7.531, 2.327], [8.107, 7.727, 9.576], [10.58, 8.396, 4.752], [6.995, 4.326, 1.221], [2.387, 9.643, 8.0], [4.421, 7.513, 4.864]], "Si": [[3.384, 6.246, 5.061], [10.198, 10.001, 4.674]], "Zr": [[7.013, 0.051, 4.663], [5.168, 5.533, 8.006], [9.259, 0.931, 1.79], [3.672, 6.493, 0.488], [8.312, 3.384, 9.337], [5.676, 1.326, 7.758], [3.718, 10.016, 9.742], [0.706, 1.888, 10.034], [3.811, 9.124, 3.393], [0.977, 8.742, 9.283], [9.302, 0.219, 7.72], [4.533, 3.003, 10.442], [9.298, 6.509, 8.192], [2.059, 3.649, 2.039], [6.067, 10.476, 1.424], [6.63, 7.354, 5.499], [3.84, 3.409, 5.733], [5.854, 4.655, 2.863], [9.838, 4.12, 3.435], [6.984, 6.076, 0.143], [0.833, 8.025, 2.783], [0.171, 3.754, 7.017], [2.18, 0.586, 6.612], [10.604, 5.82, 0.646], [7.593, 3.644, 5.924], [6.499, 8.642, 8.535]]}}, "structure_relaxed_by_dft": {"cubic_cell_side_angstrom": 10.614, "positions_angstrom": {"Al": [[0.636, 7.414, 6.053], [2.166, 0.385, 1.651], [7.135, 7.77, 2.728], [4.336, 8.965, 6.462], [8.958, 8.672, 0.265], [4.54, 1.789, 2.939]], "O": [[8.146, 7.352, 1.377], [2.439, 2.703, 0.118], [7.702, 8.63, 4.157], [5.739, 9.633, 10.197], [2.9, 8.052, 10.053], [5.163, 3.453, 7.224], [1.911, 6.947, 4.923], [7.624, 4.099, 3.984], [5.694, 8.722, 2.405], [0.612, 1.23, 1.419], [9.406, 2.243, 3.201], [2.825, 1.79, 2.672], [6.658, 6.374, 3.676], [9.222, 1.935, 10.519], [4.025, 1.398, 6.274], [4.034, 4.866, 9.619], [3.775, 5.037, 4.051], [7.88, 7.607, 7.081], [4.052, 1.392, 9.161], [8.947, 5.298, 10.114], [3.827, 10.232, 1.291], [0.322, 6.788, 9.397], [0.701, 0.335, 5.333], [6.445, 5.389, 6.186], [9.797, 9.749, 9.534], [5.094, 2.984, 4.075], [6.752, 4.895, 9.041], [5.432, 6.301, 1.49], [5.331, 1.805, 1.338], [5.017, 0.229, 3.589], [0.131, 3.608, 9.03], [10.388, 6.21, 2.699], [6.444, 2.362, 9.338], [7.359, 0.75, 2.839], [5.9, 9.38, 5.726], [6.82, 1.679, 5.934], [9.594, 3.582, 5.455], [3.103, 9.63, 5.422], [4.858, 9.928, 7.903], [5.17, 7.522, 7.215], [7.369, 10.493, 8.089], [1.193, 3.943, 3.802], [8.919, 10.424, 5.648], [0.035, 3.923, 1.405], [8.045, 9.998, 0.926], [8.843, 2.171, 7.677], [0.629, 1.013, 8.11], [1.936, 2.868, 6.45], [0.047, 8.406, 7.41], [1.958, 5.498, 0.834], [1.799, 10.524, 10.414], [4.121, 4.064, 1.609], [1.922, 9.778, 2.944], [5.476, 7.028, 9.612], [0.047, 8.182, 0.881], [9.946, 10.015, 3.071], [3.499, 5.459, 6.494], [8.725, 4.628, 7.568], [0.17, 5.859, 6.745], [2.844, 7.509, 2.329], [8.102, 7.739, 9.573], [10.565, 8.402, 4.76], [6.975, 4.288, 1.171], [2.417, 9.614, 7.998], [4.413, 7.501, 4.845]], "Si": [[3.364, 6.242, 5.028], [10.184, 10.009, 4.668]], "Zr": [[7.012, 0.047, 4.65], [5.151, 5.523, 7.985], [9.238, 0.942, 1.805], [3.682, 6.495, 0.488], [8.309, 3.376, 9.331], [5.676, 1.326, 7.729], [3.723, 10.013, 9.74], [0.704, 1.887, 10.046], [3.807, 9.109, 3.394], [0.986, 8.756, 9.293], [9.317, 0.196, 7.72], [4.537, 3.001, 10.416], [9.274, 6.507, 8.186], [2.087, 3.68, 2.042], [6.059, 10.462, 1.42], [6.612, 7.352, 5.474], [3.806, 3.406, 5.709], [5.865, 4.639, 2.838], [9.847, 4.097, 3.431], [6.979, 6.072, 0.122], [0.832, 7.996, 2.803], [0.179, 3.777, 7.027], [2.175, 0.583, 6.618], [10.592, 5.818, 0.638], [7.578, 3.648, 5.908], [6.498, 8.641, 8.518]]}}, "run_times": ["melt and quench on the learned potential PET-MAD-S 1.6 (with VASP's single points, to correct its pressure), 6 runs (99 atoms): 3,775 to 8,749 s each on 4 vCPUs (AMD EPYC, Intel Xeon).", "r²SCAN+rVV10 relaxation in VASP, 6 runs (99 atoms): 194 to 811 s each on 16 vCPUs (AMD EPYC, Intel Xeon).", "r²SCAN response to a field in VASP, 4 runs (99 atoms): 1,444 to 2,459 s each on 16 vCPUs (AMD EPYC, Intel Xeon).", "r²SCAN+rVV10 force constants in VASP, 4 runs (99 atoms): 615 to 932 s each on 16 vCPUs (AMD EPYC, Intel Xeon).", "r²SCAN+rVV10 elastic constants in VASP, 4 runs (99 atoms): 598 to 1,149 s each on 16 vCPUs (AMD EPYC, Intel Xeon).", "HSE06 levels in VASP, 4 runs (99 atoms): 165 to 228 s each on 16 vCPUs (AMD EPYC, Intel Xeon).", "r²SCAN optical spectrum in VASP, 4 runs (99 atoms): 600 to 857 s each on 16 vCPUs (AMD EPYC, Intel Xeon).", "r²SCAN+rVV10 elastic constants in VASP, with no result, 2 runs: 830 to 972 s each on 16 vCPUs (AMD EPYC)."]}